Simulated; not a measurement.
{"formula": "CaMg(AsO4)F", "space_group": "C2/c", "property": "point defect", "of": {"defect": "Mo on As's site"}, "method": {"name": "r²SCAN supercell at one k-point, searched from several starting structures in PBEsol, corrected for its size, and set against HSE06's band edges", "program": "VASP 6.6.1, with our DFT code for the band edges and the permittivity, our DFT code for the search for higher spins, and pydefect 0.10.1 for the correction"}, "notes": ["Charges from +1 to −1 were calculated, in a supercell of 80 atoms whose images lie 10.0 Å apart. There, at one mean-value k-point, away from Γ, VASP relaxed ten defect structures with PBEsol, and then, with r²SCAN, the best at each charge that the defect held. A relaxation stops, often at its first step in the second functional, once it is predicted to gain under 4 meV more in the first or 8 meV in the second, and that gain is counted. One that runs out of steps may have up to 50 meV left. The size correction (after Kumagai and Oba) uses a static permittivity of 7.9 to 15.1 by axis.", "Where Mo has a partly filled d or f shell, its levels are less sure, since r²SCAN misplaces such a shell.", "The remaining notes are on the crystal's structure and ground state.", "The gap in r²SCAN is typically 20 to 30% too narrow, by our tests."], "values": {"host_band_gap_eV": 6.32, "stable_charges": [1, 0, -1], "transition_levels": [{"charges": "+1/0", "above_valence_band_eV": 4.55, "below_conduction_band_eV": 1.77}, {"charges": "0/-1", "above_valence_band_eV": 5.59, "below_conduction_band_eV": 0.73}], "formation_energy_with_fermi_level_at_valence_band_top_eV": {"+1": -3.29, "0": 1.25, "-1": 6.84}, "formation_energy_with_fermi_level_in_mid_gap_eV": -0.14, "growth_for_these_energies": {"favours_the_defect": "most", "chemical_potentials_from_elements_at_0_K_eV": {"Mo": -2.21, "As": 0.0}, "in_equilibrium_with": ["elemental As", "solid CaF₂ from the Materials Project", "solid MgF₂ from the Materials Project", "solid MgO from the Materials Project", "solid CaMoO₄ from the Materials Project"]}, "unpaired_electrons": {"+1": 0, "0": 1, "-1": 2}, "capture_of_a_carrier": {"charge_before": 0, "captures": "hole", "zero_phonon_line_eV": 4.55, "relaxation_energy_eV": null, "mean_phonon_energy_meV": null, "huang_rhys_factor": null, "classical_barrier_to_nonradiative_capture_eV": null, "emission_peak_if_radiative_eV": null, "emission_width_at_300_K_eV": null}}, "structure": {"cell": {"a": 6.698, "b": 8.944, "c": 7.066, "beta": 113.42}, "sites": [["Ca", "4e", 0, 0.3322, 0.25], ["Mg", "4a", 0, 0, 0], ["As", "4e", 0, 0.6787, 0.25], ["O", "8f", 0.1133, 0.2152, 0.6203], ["O", "8f", 0.179, 0.438, 0.9231], ["F", "4e", 0, 0.0818, 0.25]], "relaxed_in": "r²SCAN", "starting_structure": "a calculated one from the Materials Project"}, "ground_state": {"method": "r²SCAN", "program": "our DFT code", "energy_above_hull_meV_per_atom": 0, "magnetic_order": "none"}, "notes_on_the_results": {"notes": ["Aligned by the mean electrostatic potential, HSE06's valence-band top lies 0.83 eV below r²SCAN's, and its conduction-band bottom 0.39 eV above r²SCAN's, whose gap is 5.10 eV with the supercell's settings. Unless it is said below, a deep level stays put while those edges move, so its depth changes by that edge's shift.", "At a charge of +1, it has 4 O at 1.77 Å, where As had 4 O at 1.69 Å. At a charge of 0, with one unpaired electron and 82% of the atoms' spin on one Mo, it has 4 O at 1.84 Å, where As had 4 O at 1.69 Å. At a charge of −1, with two unpaired electrons and 83% of the atoms' spin on one Mo, it has 4 O at 1.89 to 1.92 Å, where As had 4 O at 1.69 Å.", "Where a closed shell's last filled and first empty orbitals lay close in energy and were at least partly localised, our DFT code relaxed it in r²SCAN both without spin and as a triplet. For the charge of −1, where they lay 0.87 eV apart, the triplet was then relaxed in VASP too, and there it lies 0.39 eV lower than the closed shell, and so takes its place. No state with opposed spins and no net moment was sought.", "At a charge of 0 the defect can capture a hole from the valence-band top, which frees 4.55 eV. The energy that the atoms then give to phonons is too sensitive to the small forces that were left on the initial structure, so it isn't given, and nor is what follows from it. Any error in HSE06's gap passes into these energies. Transitions within Mo's own d or f shells weren't calculated. The hole is taken from its band's edge, though by this method it first traps itself in this crystal, by 1.13 eV, which would lower the zero-phonon line by as much.", "F₂ and O₂ are taken as no richer than at 1000 K and 1 bar, and all else is at 0 K. With the Fermi level less than 3.29 eV above the valence-band top its energy is below zero, so it would form until it had pushed the Fermi level back.", "By this method, the last electron at a charge of −1 is bound hardly more deeply, if at all, than one that traps itself in the perfect crystal, which gains 0.97 eV with its self-interaction avoided. So it may belong or pass to the host, and that charge may not be stable. Each charge's spin was chosen at a k-point that splits degenerate levels, and in PBEsol unless another came close there or a triplet was run as above, so a higher one may be the true one. Only the nearest neighbours are listed, so longer bonds may be left out. HSE06 often makes so wide a gap too narrow, by a few tenths of an eV or, in the widest, by over 2 eV, so levels may lie further from one edge or both than is given, and one just inside the true gap may be missed. The edges' error also passes into the formation energies of charged states, and of those with a shallow or localised carrier.", "The remaining notes are on the crystal's structure and ground state.", "The crystal's relaxation began in space group Cc with 16 atoms in the primitive cell, and ended within 0.03 Å of the higher symmetry of space group C2/c."], "on_the_method": {"known_error": "Twenty donors' levels were 0.15 eV from measured ones on average, but the seven deeper than 0.1 eV were 0.4 off and the worst 1.4; formation energies were 0.5 eV off for Schottky and Frenkel pairs, nearly all in halides, and a like calculation of neutral oxygen vacancies was 0.8 eV off."}}, "run_times": {"this_property": ["Our DFT code, r²SCAN single point (16 atoms, 48 k-points): 9 s on 4 vCPUs (AMD EPYC).", "Our DFT code, HSE06 single point (16 atoms, 30 k-points): 26 s on 16 vCPUs (AMD EPYC).", "Our DFT code, r²SCAN single point with band energies (16 atoms, 120 k-points, bands at 4 k-points): 17 s on 4 vCPUs (AMD EPYC).", "Our DFT code, r²SCAN DFPT Γ-point phonons, permittivity and Born charges with their ground state (16 atoms, 48 k-points, further k-points of its own for the field's response): 34 s on 16 vCPUs (AMD EPYC).", "pydefect, finite-size charge corrections, 13 runs: 2 to 3 s each on 4 vCPUs, summing to 29 s.", "Our DFT code, r²SCAN relaxation of a supercell's atoms, to compare its spins, 2 runs (80 atoms, 1 k-point): 76 s (3 steps) and 5.0 min (spin-polarised, 6 steps) on 4 vCPUs (Intel Xeon).", "Its runs, timed or not, include those on the perfect crystal, and any on an element, but not those behind its hull of competing phases."]}}